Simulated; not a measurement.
{"formula": "Na2TlNpS4", "space_group": "P2/m", "property": "Bader charges", "method": {"name": "r²SCAN, with Bader's analysis of the density", "program": "our DFT code", "known_error": "In our tests on over 100 crystals, our DFT code's and VASP's mean charges of an element differed by 0.01 e in the median, and by about 0.3 e at most, in perchlorates, where our DFT code's match a calculation with all the electrons."}, "notes": ["Sites are numbered by element in the order of the structure's list, and are given only where an element's atoms differ by 0.05 e or more.", "A Bader charge is not an oxidation state: in a salt it's usually smaller, and in an alloy it also counts how the atoms share the space.", "Our own script averages the atoms' charges, and gives any maximum of the density on a bond between two like atoms of a non-metal or metalloid to those atoms.", "The values leave out spin–orbit coupling.", "The remaining notes are on the crystal's structure and ground state.", "A partly filled 5f shell has several states in r²SCAN, and a calculation can end in one that is up to 0.1 eV per atom above the lowest, with another gap and another ranking of the magnetic orders.", "The ground state's moments on neptunium are the spins alone, without the orbital moments that spin–orbit coupling brings. The real moments on neptunium, and their order, may be quite different, or they may vanish.", "r²SCAN puts the filled 5f levels of neptunium too high and the empty ones too low, so the real gap may be much wider than r²SCAN's.", "r²SCAN can choose the wrong magnetic order, or give one to a crystal that really has none."], "caution": "The crystal's structure or ground state is in some doubt; see the notes after the results.", "values": {"mean_charges_e": {"Na": 0.87, "Tl": 0.64, "Np": 2.02, "S": -1.1}, "charges_of_unlike_sites_e": {"S1": -1.01, "S2": -1.19}, "mean_basin_volumes_Å3": {"Na": 9.9, "Tl": 27.0, "Np": 18.9, "S": 32.3}}, "structure": {"cell": {"a": 6.916, "b": 4.058, "c": 7.423, "beta": 110.64}, "sites": [["Na", "1a", 0, 0, 0], ["Na", "1f", 0, 0.5, 0.5], ["Tl", "1e", 0.5, 0.5, 0], ["Np", "1g", 0.5, 0, 0.5], ["S", "2m", 0.2749, 0, 0.7079], ["S", "2n", 0.267, 0.5, 0.2775]], "relaxed_in": "r²SCAN", "starting_structure": "a calculated one from the Alexandria database"}, "ground_state": {"method": "r²SCAN", "program": "our DFT code", "energy_above_hull_meV_per_atom": 96, "magnetic_order": "antiferromagnetic"}, "notes_on_the_results": {"notes": ["The remaining notes are on the crystal's structure and ground state.", "The ground state's band edges weren't searched for again with spin–orbit coupling, so its gap with that may be too wide."]}, "run_times": {"this_property": ["Our DFT code, r²SCAN single point with Bader charges (32 atoms, 60 k-points, spin-polarised): 3.9 min on 16 vCPUs (Intel Xeon)."]}}